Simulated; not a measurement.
{"formula": "CuBr", "space_group": "F-43m", "property": "the electronic and static permittivities, Born charges and optical vibrations at Γ", "method": {"name": "the dielectric response, starting from the crystal as relaxed in r²SCANh", "program": "our DFT code", "run_in": "r²SCANh", "as_run": ["Our DFT code calculated the response to a field and the vibrations at Γ by perturbation theory in r²SCANh, for the relaxed crystal."], "by_quantity": ["birefringence: r²SCANh, of the electrons alone, at long wavelengths; in size", "refractive index: r²SCANh, of the electrons alone, at long wavelengths"], "in_general": "Perturbation theory gives the electronic permittivity and, except in most magnets, the Born charges. Where it can't take the ground state's functional, another stands in. Harmonic vibrations give the ions' part. Against measurements, r²SCAN's electronic permittivity was typically 5% off (HSE06's 2%), at worst 31% high or 66% low, and the top frequency 3%. Across 120 crystals, r²SCAN's static permittivity was typically 4% off below 20, and 21% above. Our DFT code gives the electrons' response and force constants. A repeat uses VASP. Our own scripts take slopes where runs give only forces or Berry phases, impose symmetry and sum rules, find the modes, and apply Gonze and Lee's formulas."}, "notes": ["Our DFT code calculated the response to a field and the vibrations at Γ by perturbation theory in r²SCANh, for the relaxed crystal."], "structure": {"cell": {"a": 5.67}, "sites": [["Cu", "4a", 0, 0, 0], ["Br", "4c", 0.25, 0.25, 0.25]], "relaxed_in": "r²SCANh", "starting_structure": "a measured one from the Crystallography Open Database"}, "values": {"electronic_permittivity": 4.45, "static_permittivity": 6.6, "refractive_index": 2.11, "birefringence": 0, "lowest_optical_vibration_at_Γ_in_cm⁻¹": 133, "highest_vibration_at_Γ_without_the_longitudinal_shift_in_cm⁻¹": 133, "highest_vibration_at_Γ_with_the_longitudinal_shift_in_cm⁻¹": 161}, "notes_on_the_results": {"notes": ["Electronic permittivity ε∞, with the ions held: 4.45. Well below the gap and above the vibrations, the mean gives a refractive index of 2.110.", "Born charges in e, as means over directions: Cu +1.10, Br −1.10.", "Static permittivity, with the ions free and the cell held: 6.56. The ions' part comes from the vibration at 133 cm⁻¹, whose kinetic energy is 56% Cu and 44% Br.", "Optical vibrations at Γ, without the longitudinal shift, in cm⁻¹: 133* (×3). Those marked * are infrared-active. With the field that a long polar wave brings, the highest frequency in any direction is 161 cm⁻¹."]}, "run_times": {"this_calculation": ["Our DFT code, r²SCANh DFPT Γ-point phonons with their ground state (2 atoms, 8×8×8 k-mesh): 64 s on 16 vCPUs (Intel Xeon).", "Our DFT code, r²SCANh single point (2 atoms, 6×6×6 k-mesh): 4 s on 16 vCPUs (Intel Xeon).", "Our DFT code, r²SCANh DFPT permittivity and Born charges with their ground state, 2 runs (2 atoms): 14 s (6×6×6 k-mesh) and 54 s (9×9×9 k-mesh) on 16 vCPUs (Intel Xeon).", "Together these used 36 vCPU-minutes."]}}